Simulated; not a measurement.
{"formula": "BaIn2O4", "space_group": "P2_1/m", "property": "Seebeck coefficient against doping and temperature", "of": {"carriers": "holes"}, "method": {"name": "Boltzmann equation at a constant relaxation time, on r²SCAN's bands with spin–orbit coupling", "program": "The DFT code and BoltzTraP2 26.3.1", "known_error": "In our only tests with gaps over 1 eV in r²SCAN, on three oxides and TiCoSb, whose gaps reach 2.2 eV, it fell short of all 14 measured coefficients, typically by a third."}, "notes": ["BoltzTraP2 interpolated the bands from 218 k-points that symmetry leaves distinct, and misses further points near the edges by about 2 meV.", "Each mass is that of one parabolic band with as many holes and the same conductivity or Seebeck coefficient.", "The values without an axis are for grains of all orientations side by side. In so low a symmetry the axes are the conductivity's principal ones, which are found anew at each doping and temperature.", "While one sign of carrier conducts, the coefficient depends on how the relaxation time changes with energy, and not on its length. The second set of values has scattering in proportion to the density of states, which in doped crystals missed measurements by more, nearly always falling short, and sometimes had the wrong sign.", "Doping only moves the Fermi level in the static crystal's bands, which is crude at 10²¹ per cm³. Phonon drag and polarons are left out, and whether the crystal can be so doped or so heated isn't calculated.", "The remaining notes are on the crystal's structure and ground state.", "The gap in r²SCAN is typically 20 to 30% too narrow, by our tests."], "caution": "Some of these results are doubtful; see the notes after them.", "values": {"net_doping_per_cm3": [1e+18, 1e+19, 1e+20, 1e+21], "seebeck_coefficient_microvolt_per_K": {"300 K": [720, 522, 329, 165], "600 K": [834, 636, 438, 247], "900 K": [882, 684, 486, 289]}, "seebeck_coefficient_with_scattering_by_density_of_states_microvolt_per_K": {"300 K": [606, 408, 215, 60], "600 K": [739, 541, 344, 161], "900 K": [813, 615, 417, 226]}, "seebeck_coefficient_by_axis_microvolt_per_K": {"best conducting": {"300 K": [723, 525, 331, 157], "600 K": [819, 620, 422, 229], "900 K": [861, 663, 464, 268]}, "second": {"300 K": [723, 526, 335, 189], "600 K": [865, 667, 470, 279], "900 K": [911, 712, 514, 318]}, "third": {"300 K": [694, 496, 305, 153], "600 K": [836, 638, 441, 254], "900 K": [896, 698, 500, 305]}}, "conductivity_over_relaxation_time_1e18_per_ohm_m_s": {"300 K": [0.0097, 0.097, 0.95, 7.8], "600 K": [0.0059, 0.059, 0.59, 5.5], "900 K": [0.0045, 0.045, 0.44, 4.3]}, "conductivity_over_relaxation_time_by_axis_1e18_per_ohm_m_s": {"best conducting": {"300 K": [0.018, 0.18, 1.8, 15], "600 K": [0.011, 0.11, 1.1, 9.7], "900 K": [0.0073, 0.073, 0.73, 6.9]}, "second": {"300 K": [0.0073, 0.073, 0.71, 5.8], "600 K": [0.0053, 0.053, 0.53, 5.1], "900 K": [0.0046, 0.046, 0.46, 4.5]}, "third": {"300 K": [0.0034, 0.034, 0.32, 2.3], "600 K": [0.0019, 0.019, 0.18, 1.7], "900 K": [0.0015, 0.015, 0.15, 1.4]}}, "fermi_level_below_the_valence_band_top_eV": {"300 K": [-0.15, -0.09, -0.03, 0.05], "600 K": [-0.38, -0.26, -0.14, -0.01], "900 K": [-0.63, -0.45, -0.27, -0.08]}, "conductivity_mass_in_electron_masses": {"300 K": [2.9, 2.9, 3.0, 3.6], "600 K": [4.7, 4.7, 4.8, 5.1], "900 K": [6.3, 6.3, 6.3, 6.6]}, "seebeck_mass_in_electron_masses": {"300 K": [5.8, 5.8, 6.0, 7.0], "600 K": [7.0, 7.0, 7.0, 7.1], "900 K": [6.7, 6.8, 6.8, 6.7]}, "highest_power_factor_over_relaxation_time_1e10_W_per_m_K2_s": {"300 K": 21, "600 K": 33, "900 K": 36}, "doping_at_that_power_factor_per_cm3": {"300 K": 1e+21, "600 K": 1e+21, "900 K": 1e+21}, "seebeck_coefficient_at_that_power_factor_microvolt_per_K": {"300 K": 165, "600 K": 247, "900 K": 289}, "gap_of_these_bands_eV": 2.8}, "structure": {"cell": {"a": 6.379, "b": 4.352, "c": 8.09, "beta": 101.19}, "sites": [["Ba", "2e", 0.2315, 0.25, 0.4267], ["In", "2e", 0.3457, 0.25, 0.8684], ["In", "2e", 0.8442, 0.25, 0.8883], ["O", "2e", 0.0396, 0.25, 0.6946], ["O", "2e", 0.1454, 0.25, 0.0702], ["O", "2e", 0.5593, 0.25, 0.6895], ["O", "2e", 0.6376, 0.25, 0.0693]], "relaxed_in": "r²SCAN", "starting_structure": "a calculated one from the Open Quantum Materials Database"}, "ground_state": {"method": "r²SCAN", "program": "dft", "energy_above_hull_meV_per_atom": 0, "magnetic_order": "none"}, "notes_on_the_results": {"notes": ["The bands have a gap of 2.80 eV, against a gap of 2.80 eV without spin–orbit coupling.", "Within 0.3 eV of their top, the valence bands have maxima at the zone-boundary point k = (0, 0.5, 0) (one valley, shared by 2 bands), at Γ (one valley, 0.13 eV lower), at the zone-boundary point k = (0, 0.5, 0.5) (one valley, 0.13 eV lower), at a point near k = (0.08, 0.44, 0.21) (2 valleys, 0.28 eV lower) and further off at other points. Here k is in the reciprocal axes of the conventional cell. Valleys with a barrier of under 15 meV between them count as one.", "The highest power factor is sought among the dopings of 10¹⁷ to 10²¹ per cm³ that give the coefficient the carriers' own sign, and leave the Fermi level within 0.5 eV of the gap. At 300, 600 and 900 K it is still rising at one of those limits."]}, "run_times": {"this_property": ["r²SCAN+SOC single point with band energies, 3 runs (14 atoms, 48 k-points): from 21 s (bands at 56 k-points) to 41 s (bands at 156 k-points) on 16 vCPUs (AMD EPYC), summing to 85 s.", "BoltzTraP2, band interpolation and Boltzmann transport (14 atoms, 14 bands, 218 irreducible k-points): 8 s on 4 vCPUs (AMD EPYC).", "BoltzTraP2, band interpolation and search for valleys (14 atoms, 14 bands, 218 irreducible k-points): 5 s on 4 vCPUs (AMD EPYC).", "Together these used 24 vCPU-minutes."]}}